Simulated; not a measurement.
{"formula": "SrBi3", "space_group": "Pm-3m", "property": "surface energy and work function", "of": {"face": "(1 1 0)", "terminations": ["SrBi, with 2 Bi at 1.77 Å beneath it as cut", "2 Bi, with SrBi at 1.77 Å beneath it as cut"]}, "method": {"name": "r²SCAN+rVV10 on a slab", "program": "dft", "known_error": "In our r²SCAN tests, work functions were 0.2 eV too low on average and up to 0.7 (37 faces of 16 crystals), and five elements' mean surface energies within 21% of measurement; compounds' are untested."}, "notes": ["The surface stress is rough: in our test on one face of a metal, it went from 0.8 to 1.9 N/m with the mesh and the thickness.", "The cut breaks 16.8 Bi–Bi (3.55 Å) and 16.8 Sr–Bi (3.55 Å) bonds per nm², for the two new faces together.", "The slab's two sides differ, so its energy and stress are their means, and any pair of numbers is in the order of the terminations.", "The slab is bare and stoichiometric. A learned potential (PET-OMat) chose its cut and starting positions, from which r²SCAN+rVV10 relaxed it, with its middle held. A reconstruction may have been missed, and no other thickness was tried.", "The values leave out spin–orbit coupling."], "structure": {"cell": {"a": 5.019}, "sites": [["Sr", "1a", 0, 0, 0], ["Bi", "3c", 0, 0.5, 0.5]], "relaxed_in": "r²SCAN+rVV10", "starting_structure": "a calculated one from the Materials Project", "slab": {"atoms": 16, "thickness_A": 14.2, "surface_cell": {"a": 5.02, "b": 7.1, "gamma": 90.0}}}, "values": {"mean_surface_energy_J_per_m2": 0.62, "work_function_eV": [3.16, 4.12], "mean_tensile_surface_stress_averaged_over_directions_N_per_m": 0.5, "outer_atoms_move_out_from_slab_middle_A": [{"Sr": -0.16, "Bi": -0.03}, {"Bi": -0.26}]}, "ground_state": {"method": "r²SCAN+rVV10", "program": "dft", "energy_above_hull_meV_per_atom": 35, "magnetic_order": "none"}, "notes_on_the_results": {"notes": ["Another cut of this face gives 0.61 J/m².", "Another cut of this face gives 0.64 J/m²."]}, "run_times": {"this_property": ["The learned potential PET-OMat, first guess at the structure, which DFT may not use (4 atoms): 12 s on 4 vCPUs (AMD EPYC).", "The learned potential PET-OMat, screening and relaxations of candidate slabs, 3 runs (at most 112 atoms): from 21 s (1 face) to 64 s (9 faces) on 16 vCPUs, summing to 2.2 min.", "r²SCAN+rVV10 relaxation in a fixed cell, 6 runs (cell with vacuum): from 14 s (20 atoms, 36 k-points, 4 steps) to 89 s (32 atoms, 24 k-points, 7 steps) on 16 vCPUs (AMD EPYC), summing to 4.1 min.", "r²SCAN+rVV10 single point, 8 runs: from 9 s (8 atoms, 832 k-points) to 79 s (32 atoms, 48 k-points, cell with vacuum) on 16 vCPUs (AMD EPYC), summing to 5.1 min.", "r²SCAN+rVV10 single point, 3 runs (4 atoms): from 16 s (1,573 k-points) to 37 s (1,672 k-points) on 4 vCPUs (AMD EPYC), summing to 88 s.", "Together these used 3.1 vCPU-hours.", "These runs were for 6 cuts of its faces together."]}}